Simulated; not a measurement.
{"formula": "Ag2CuAsS4", "space_group": "I-4", "property": "Seebeck coefficient against doping and temperature", "of": {"carriers": "holes"}, "method": {"name": "Boltzmann equation at a constant relaxation time, on HSE06's bands with spin–orbit coupling, as our own script fitted them to its levels and r²SCAN's", "program": "The DFT code and BoltzTraP2 26.3.1", "known_error": "In our tests on 16 doped crystals with gaps under 1 eV in r²SCAN, it missed 66 measured coefficients by 20 μV/K in the median, and nine in ten by under 70."}, "notes": ["BoltzTraP2 interpolated the bands from 313 k-points that symmetry leaves distinct, and misses further points near the edges by about 3 meV.", "Each mass is that of one parabolic band with as many holes and the same conductivity or Seebeck coefficient.", "The values without an axis are for grains of all orientations side by side.", "While one sign of carrier conducts, the coefficient depends on how the relaxation time changes with energy, and not on its length. The second set of values has scattering in proportion to the density of states, which in doped crystals missed measurements by more, nearly always falling short, and sometimes had the wrong sign.", "Doping only moves the Fermi level in the static crystal's bands, which is crude at 10²¹ per cm³. Phonon drag and polarons are left out, and whether the crystal can be so doped or so heated isn't calculated.", "The remaining notes are on the crystal's structure and ground state.", "r²SCAN puts Cu's and Ag's filled d levels too high, so such a compound's gap is typically 0.6 to 1.1 eV too narrow, and can close."], "caution": "Some of these results are doubtful; see the notes after them.", "values": {"net_doping_per_cm3": [1e+18, 1e+19, 1e+20, 1e+21], "seebeck_coefficient_microvolt_per_K": {"300 K": [602, 406, 223, 83], "600 K": [712, 514, 319, 144], "900 K": [764, 568, 371, 183]}, "seebeck_coefficient_with_scattering_by_density_of_states_microvolt_per_K": {"300 K": [499, 305, 141, 38], "600 K": [624, 427, 236, 77], "900 K": [603, 491, 296, 117]}, "seebeck_coefficient_by_axis_microvolt_per_K": {"a": {"300 K": [602, 406, 223, 85], "600 K": [714, 516, 321, 147], "900 K": [767, 571, 374, 186]}, "c": {"300 K": [604, 407, 223, 78], "600 K": [707, 509, 314, 137], "900 K": [759, 563, 366, 178]}}, "conductivity_over_relaxation_time_1e18_per_ohm_m_s": {"300 K": [0.033, 0.33, 3.2, 29], "600 K": [0.028, 0.28, 2.8, 25], "900 K": [0.023, 0.23, 2.3, 21]}, "conductivity_over_relaxation_time_by_axis_1e18_per_ohm_m_s": {"a": {"300 K": [0.033, 0.33, 3.2, 29], "600 K": [0.029, 0.29, 2.8, 26], "900 K": [0.024, 0.24, 2.4, 22]}, "c": {"300 K": [0.032, 0.32, 3.2, 28], "600 K": [0.028, 0.28, 2.7, 24], "900 K": [0.022, 0.22, 2.2, 19]}}, "undoped_seebeck_coefficient_microvolt_per_K": {"900 K": -373}, "undoped_seebeck_coefficient_with_scattering_by_density_of_states_microvolt_per_K": {"900 K": -713}, "undoped_seebeck_coefficient_by_axis_microvolt_per_K": {"a": {"900 K": -378}, "c": {"900 K": -364}}, "undoped_conductivity_over_relaxation_time_1e18_per_ohm_m_s": {"900 K": 0.002}, "undoped_conductivity_over_relaxation_time_by_axis_1e18_per_ohm_m_s": {"a": {"900 K": 0.002}, "c": {"900 K": 0.0019}}, "undoped_carriers_of_each_sign_per_cm3": {"900 K": 2e+16}, "fermi_level_below_the_valence_band_top_eV": {"300 K": [-0.1, -0.04, 0.02, 0.14], "600 K": [-0.28, -0.16, -0.04, 0.11], "900 K": [-0.49, -0.31, -0.13, 0.07]}, "conductivity_mass_in_electron_masses": {"300 K": [0.86, 0.86, 0.88, 0.98], "600 K": [0.99, 0.99, 1.0, 1.1], "900 K": [1.2, 1.2, 1.2, 1.4]}, "seebeck_mass_in_electron_masses": {"300 K": [2.3, 2.4, 2.5, 2.9], "600 K": [2.7, 2.7, 2.8, 2.9], "900 K": [2.8, 2.8, 2.8, 2.8]}, "highest_power_factor_over_relaxation_time_1e10_W_per_m_K2_s": {"300 K": 21, "600 K": 52, "900 K": 70}, "doping_at_that_power_factor_per_cm3": {"300 K": 5e+20, "600 K": 9e+20, "900 K": 1e+21}, "seebeck_coefficient_at_that_power_factor_microvolt_per_K": {"300 K": 120, "600 K": 151, "900 K": 183}, "gap_of_these_bands_eV": 1.34}, "structure": {"cell": {"a": 5.696, "c": 10.343}, "sites": [["Ag", "2a", 0, 0, 0], ["Ag", "2c", 0, 0.5, 0.25], ["Cu", "2b", 0, 0, 0.5], ["As", "2d", 0, 0.5, 0.75], ["S", "8g", 0.2045, 0.7426, 0.6251]], "relaxed_in": "r²SCAN", "starting_structure": "a calculated one from the Alexandria database"}, "ground_state": {"method": "r²SCAN", "program": "dft", "energy_above_hull_meV_per_atom": 13, "magnetic_order": "none"}, "notes_on_the_results": {"notes": ["The bands are r²SCAN's, corrected by a fit to HSE06's own levels at 40 k-points. Near the edges the fit misses a point that is left out of it by about 7 meV, on average.", "The bands have a gap of 1.34 eV, against a gap of 0.56 eV in r²SCAN with spin–orbit coupling.", "Within 0.3 eV of their top, the valence bands have maxima at Γ (one valley), at Γ (one valley, with one spin, 0.07 eV lower), at the zone-boundary point k = (0.5, 0.5, 0) (2 valleys, with one spin, 0.25 eV lower) and at the zone-boundary point k = (0.5, 0.5, 0) (2 valleys, with one spin, 0.27 eV lower). Here k is in the reciprocal axes of the conventional cell. Valleys with a barrier of under 15 meV between them count as one. Where the coupling parts the spins, a valley that is named for a point may lie beside it.", "At 900 K and light doping, the undoped crystal's own electrons and holes shrink the second set's values, which then hang on the gap.", "The undoped values hang on the gap, and the coefficient above all on the assumption that electrons and holes have the same relaxation time. At 900 K they hold only for a perfect crystal, since a real one's defects can outnumber so few carriers. At 300 and 600 K the gap is too wide for the sums to give them.", "The highest power factor is sought among the dopings of 10¹⁷ to 10²¹ per cm³ that give the coefficient the carriers' own sign, and leave the Fermi level within 0.5 eV of the gap. At 900 K it is still rising at one of those limits."]}, "run_times": {"this_property": ["r²SCAN+SOC single point with band energies, 7 runs (8 atoms, 5×5×5 k-mesh): from 6 s (bands at 3 k-points) to 35 s (bands at 143 k-points) on 16 vCPUs, summing to 2.0 min.", "Gaussian-process model of a hybrid's correction to the bands, 3 runs: 2 to 3 s each on 4 vCPUs (Intel Xeon), summing to 8 s.", "HSE06+SOC single point with band energies, 2 runs (8 atoms, 3×3×3 k-mesh, light settings): 79 s (bands at 15 k-points) and 2.3 min (bands at 19 k-points) on 16 vCPUs (AMD EPYC).", "BoltzTraP2, band interpolation and Boltzmann transport (8 atoms, 10 bands, 313 irreducible k-points): 36 s on 4 vCPUs (Intel Xeon).", "BoltzTraP2, band interpolation and search for valleys (8 atoms, 10 bands, 313 irreducible k-points): 32 s on 4 vCPUs (Intel Xeon).", "Together these used 95 vCPU-minutes."]}}